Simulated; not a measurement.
{"formula": "RbK(BH4)2", "space_group": "R-3m", "property": "band gap", "method": {"name": "HSE06, without phonons or spin–orbit coupling, but for the values that name the coupling", "program": "dft"}, "notes": ["Coordinates of k are in the reciprocal axes of the conventional cell."], "values": {"band_gap_eV": 7.36, "gap_type": "indirect", "valence_top_at": "Γ", "conduction_bottom_at": "zone-boundary point k = (0, 0.5, 1)", "least_direct_gap_eV": 7.61, "least_direct_gap_at": "zone-boundary point k = (0, 0.5, 1)", "band_gap_with_spin_orbit_eV": 7.36}, "structure": {"cell": {"a": 4.841, "c": 22.792}, "sites": [["Rb", "3a", 0, 0, 0], ["K", "3b", 0, 0, 0.5], ["B", "6c", 0, 0, 0.2447], ["H", "6c", 0, 0, 0.1909], ["H", "18h", 0.1375, 0.8625, 0.2628]], "relaxed_in": "r²SCAN", "starting_structure": "a calculated one, made by putting other elements into a structure from the Materials Project or the Crystallography Open Database and relaxing it with the learned potential PET-OMat"}, "ground_state": {"method": "r²SCAN", "program": "dft", "energy_above_hull_meV_per_atom": 1, "band_gap_eV": 6.51, "magnetic_order": "none"}, "notes_on_the_results": {"notes": ["Spin–orbit coupling doesn't change the gap in r²SCAN on this structure, and so is taken not to change HSE06's."], "on_the_method": {"known_error": "In our tests on 19 crystals other than halides to which it gave over 6 eV, HSE06 missed the measured gap, mostly an edge of absorption, by 0.65 eV on average, and was usually too narrow."}}, "run_times": {"this_property": ["HSE06 single point (12 atoms, 32 k-points): 4 s on 16 vCPUs (Intel Xeon).", "r²SCAN+SOC single point with band energies (12 atoms, 64 k-points, with a search for the band edges over many further k-points): 5 s on 16 vCPUs (AMD EPYC).", "Together these used 2.4 vCPU-minutes.", "Of these, the runs added for a study of the band edges with spin–orbit coupling (methods run: r²SCAN+SOC) used 80 vCPU-seconds.", "A calculation may also rest on runs that weren't added for it."]}}